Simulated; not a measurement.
{"formula": "Rb2NaFeOF5", "space_group": "I4mm", "property": "band gap", "method": {"name": "HSE06, without phonons or spin–orbit coupling", "program": "dft", "known_error": "In our tests on 44 magnetic insulators of 3d metals, HSE06 missed the measured gap, mostly an edge of absorption, by 0.7 eV on average, and was usually too wide."}, "notes": ["Whether the gap is direct is judged in the zone of the magnetic cell, which is twice as large as the crystal's primitive cell and folds its bands.", "Excitations within a partly filled d shell can absorb light far below this gap.", "The remaining notes are on the crystal's structure and ground state.", "r²SCAN+U can choose the wrong magnetic order, or give one to a crystal that really has none."], "caution": "The crystal's structure or ground state is in some doubt; see the notes after the results.", "structure": {"cell": {"a": 5.978, "c": 8.274}, "sites": [["Rb", "4b", 0, 0.5, 0], ["Na", "2a", 0, 0, 0.2475], ["Fe", "2a", 0, 0, 0.7393], ["O", "2a", 0, 0, 0.5388], ["F", "2a", 0, 0, 0.9705], ["F", "8c", 0.2304, 0.2304, 0.7535]], "relaxed_in": "r²SCAN+U (U = 2.5 eV on Fe)", "starting_structure": "a calculated one from the Open Quantum Materials Database"}, "values": {"band_gap_eV": 3.58, "gap_type": "indirect", "least_direct_gap_eV": 3.69, "sizes_of_the_largest_moments_within_atomic_spheres_μB": {"Fe": 3.1, "O": 0.13}}, "ground_state": {"method": "r²SCAN+U", "program": "dft", "energy_above_hull_meV_per_atom": 84, "band_gap_eV": 1.97, "magnetic_order": "antiferromagnetic", "kind_of_order_is_decided_in_this_method": false}, "notes_on_the_results": {"notes": ["The remaining notes are on the crystal's structure and ground state.", "The magnetic order is undecided, since the lowest states are too close to rank with confidence.", "The gap depends on the order: in r²SCAN+U and on the same k-points, another state, with a net moment of 4.0 μB per formula unit, has a gap that is 0.25 eV narrower."]}, "run_times": {"this_property": ["HSE06 single point (20 atoms, 32 k-points, spin-polarised): 79 s on 16 vCPUs (Intel Xeon)."]}}